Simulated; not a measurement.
{"formula": "TiRuGa", "space_group": "I4mm", "property": "magnetic ground state among collinear orders", "method": {"name": "r²SCAN", "program": "dft", "known_error": "On metals with no moment on V to Ni or in an f shell in our tests, it told rightly whether a magnet has a net moment or is an antiferromagnet in 4 of 7, gave moments to 7 of 18 that have no magnetic order, and made weak magnets' moments several times too large. Its competing phases and elements may have used any of our builds. Put on one zero, their energies agreed within 0.13 meV per atom in nine of ten, but about one magnetic run in fifty ended in another state."}, "notes": ["The moments are spins alone, and a site's is that within a sphere whose radius is about 0.4 of its atom's shortest bond.", "r²SCAN can give a metal moments that are too large, or that the real one lacks, and can choose the wrong order."], "caution": "Some of these results are doubtful; see the notes after them.", "structure": {"cell": {"a": 3.171, "c": 8.688}, "sites": [["Ti", "2a", 0, 0, 0], ["Ru", "2a", 0, 0, 0.3421], ["Ga", "2a", 0, 0, 0.6782]], "relaxed_in": "r²SCAN", "starting_structure": "a calculated one from the Alexandria database"}, "values": {"magnetic_order": "antiferromagnetic", "kind_of_order_is_decided_in_this_method": false, "net_moment_μB_per_formula_unit": 0.0, "site_moments_μB": {"Ti": [0.55, -0.55], "Ru": [0.43, -0.43]}, "list_of_orders": [{"order": "the ground state's order (spins opposed in all of the Ru–Ti pairs at 2.63 Å)", "energy_meV_per_magnetic_atom": -1.1}, {"order": "parallel spins (0.3 μB on Ru)", "energy_meV_per_magnetic_atom": 0}, {"order": "spins opposed in 3/4 of the Ru–Ti pairs at 2.63 Å (0.3 μB on Ti and 0.3 μB on Ru)", "energy_meV_per_magnetic_atom": 22}, {"order": "spins opposed in half of the Ru–Ti pairs at 2.63 Å (0.1 μB on Ti and 0.2 μB on Ru)", "energy_meV_per_magnetic_atom": 33}]}, "ground_state": {"method": "r²SCAN", "program": "dft", "energy_above_hull_meV_per_atom": 75}, "notes_on_the_results": {"notes": ["By their coarse meshes of k-points, the list's energies can be several meV off.", "The magnetic order is undecided, since the lowest states are too close to rank with confidence. One of them has a net moment of 1.0 μB per formula unit, and the values are for another. Spins are opposed in all of the Ru–Ti pairs at 2.63 Å and in none at 2.97 Å. The spins form alternating (100) layers, 1.6 Å apart.", "This is the lowest state found from 11 collinear starts. The list's distances and energies, per Ti or Ru atom, are from rougher runs with fewer k-points, on the structure relaxed from parallel spins. With the two compared states relaxed and with the full k-points, this state lies 1.5 meV per Ti or Ru atom below parallel spins. The list leaves out the state without moments, which lies at +35."]}}